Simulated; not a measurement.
{"formula": "LiSbP2O7", "space_group": "P2_1", "property": "electric field gradients and quadrupole couplings", "method": {"name": "r²SCAN", "program": "dft", "known_error": "In our tests on 74 crystals, 83 quadrupole couplings of various elements lay typically 10% from the measured ones, and within 25% four times in five, though small ones can be far off."}, "notes": ["The gradients are for atoms at rest. Vzz is the tensor's principal value of largest size. A coupling is the size of eQVzz/h, for the isotope's tabulated quadrupole moment Q (Stone, IAEA, INDC(NDS)-0833, 2021). A site's number counts its element's sites in the structure's order.", "Spin–orbit coupling is left out, which can move the gradients at and beside Sb. In our tests it moved some heavy elements' by next to nothing, and Bi's in Bi₂Se₃ by over half.", "The remaining notes are on the crystal's structure and ground state.", "The gap in r²SCAN is typically 20 to 30% too narrow, by our tests."], "caution": "Some of these results are doubtful; see the notes after them.", "values": {"sites": {"Li": {"Vzz_1e21_V_per_m2": 0.171, "asymmetry": 0.52, "isotope": "7Li", "quadrupole_coupling_size_MHz": 0.165, "highest_NQR_line_MHz": 0.086}, "Sb": {"Vzz_1e21_V_per_m2": -27.1, "asymmetry": 0.18, "Vzz_axis": "at 44° to its shortest bond (to O)", "isotope": "121Sb", "quadrupole_coupling_size_MHz": 356, "highest_NQR_line_MHz": 106}, "P1": {"Vzz_1e21_V_per_m2": 5.43, "asymmetry": 0.9}, "P2": {"Vzz_1e21_V_per_m2": 5.31, "asymmetry": 0.78}, "O1": {"Vzz_1e21_V_per_m2": 9.47, "asymmetry": 0.34, "isotope": "17O", "quadrupole_coupling_size_MHz": 5.86, "highest_NQR_line_MHz": 1.72}, "O2": {"Vzz_1e21_V_per_m2": 8.32, "asymmetry": 0.32, "isotope": "17O", "quadrupole_coupling_size_MHz": 5.15, "highest_NQR_line_MHz": 1.52}, "O3": {"Vzz_1e21_V_per_m2": 11.2, "asymmetry": 0.59, "isotope": "17O", "quadrupole_coupling_size_MHz": 6.93, "highest_NQR_line_MHz": 1.96}, "O4": {"Vzz_1e21_V_per_m2": 8.66, "asymmetry": 0.33, "isotope": "17O", "quadrupole_coupling_size_MHz": 5.36, "highest_NQR_line_MHz": 1.58}, "O5": {"Vzz_1e21_V_per_m2": 10.7, "asymmetry": 0.42, "isotope": "17O", "quadrupole_coupling_size_MHz": 6.61, "highest_NQR_line_MHz": 1.92}, "O6": {"Vzz_1e21_V_per_m2": 9.1, "asymmetry": 0.28, "isotope": "17O", "quadrupole_coupling_size_MHz": 5.63, "highest_NQR_line_MHz": 1.66}, "O7": {"Vzz_1e21_V_per_m2": 13.6, "asymmetry": 0.43, "isotope": "17O", "quadrupole_coupling_size_MHz": 8.43, "highest_NQR_line_MHz": 2.44}}}, "structure": {"cell": {"a": 4.81, "b": 8.889, "c": 7.531, "beta": 104.48}, "sites": [["Li", "2a", 0.2049, 0, 0.1537], ["Sb", "2a", 0.1926, 0.3475, 0.2213], ["P", "2a", 0.2253, 0.0328, 0.5811], ["P", "2a", 0.4177, 0.668, 0.0793], ["O", "2a", 0.0735, 0.522, 0.3839], ["O", "2a", 0.2246, 0.0729, 0.3894], ["O", "2a", 0.2291, 0.5222, 0.0457], ["O", "2a", 0.24, 0.8081, 0.065], ["O", "2a", 0.3884, 0.885, 0.6505], ["O", "2a", 0.3804, 0.1643, 0.0461], ["O", "2a", 0.3964, 0.1632, 0.7114]], "relaxed_in": "r²SCAN", "starting_structure": "a calculated one from the Materials Project"}, "ground_state": {"method": "r²SCAN", "program": "dft", "energy_above_hull_meV_per_atom": 37, "magnetic_order": "none"}, "notes_on_the_results": {"notes": ["By Löwdin's projections, Sb's p orbital along the axis of Vzz holds 0.65 electrons, and the two across it 0.47 each on average. These counts move charge from anions to cations, so they compare only between sites with like neighbours, and to about 0.03 electron. In our tests an imbalance of under 0.2 electron followed the gradient poorly.", "Where the asymmetry is near 1, Vzz's sign and axis say little.", "The remaining notes are on the crystal's structure and ground state.", "Another structure of this formula, one from the Materials Project in space group P2_1/c, lies 9 meV per atom below the crystal."]}, "run_times": {"this_property": ["r²SCAN single point with electric field gradients (22 atoms, 144 k-points): 17 s on 16 vCPUs (Intel Xeon).", "r²SCAN single point (22 atoms, 144 k-points): 44 s on 16 vCPUs (Intel Xeon).", "Together these used 16 vCPU-minutes."]}}